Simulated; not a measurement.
{"formula": "Pd2Au3In", "space_group": "Fddd", "property": "band gap", "method": {"name": "HSE06, without phonons or spin–orbit coupling", "program": "dft", "known_error": "In our tests HSE06 closed several narrow gaps, of up to 0.3 eV, and an optical one of 0.75 eV. A zero can also be false where the real crystal has a lower symmetry."}, "values": {"band_gap_eV": 0.0, "band_gap_with_spin_orbit_eV": null}, "structure": {"origin_choice": 2, "cell": {"a": 5.819, "b": 8.067, "c": 17.35}, "sites": [["Pd", "16g", 0.125, 0.125, 0.4571], ["Au", "8a", 0.125, 0.125, 0.125], ["Au", "16g", 0.125, 0.125, 0.2907], ["In", "8b", 0.125, 0.125, 0.625]], "relaxed_in": "r²SCAN", "starting_structure": "a calculated one from the Alexandria database"}, "ground_state": {"method": "r²SCAN", "program": "dft", "energy_above_hull_meV_per_atom": 44, "band_gap_eV": 0.0, "band_gap_with_spin_orbit_eV": 0.0, "magnetic_order": "none"}, "notes_on_the_results": {"notes": ["HSE06 with spin–orbit coupling wasn't run, since so plain a metal would have no gap with it either."]}, "run_times": {"this_property": ["HSE06 single point with band energies (12 atoms, 96 k-points, bands at 10 k-points): 32 s on 16 vCPUs (AMD EPYC)."]}}